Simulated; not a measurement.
{"reaction": "AlBr3(PH3) → AlBr3 + PH3", "what": "Loss of PH3 from tribromo(phosphine)aluminium as a neutral molecule, in the gas", "ligands": {"PH3": "phosphine"}, "about": "Each species is calculated as one uncharged molecule in vacuum, in its lowest form found, whatever its form in a real solid, liquid or vapour. Molecules are chosen to fill series, and some have never been made.", "series": ["Loss of PH3 from MBr3(PH3) as a neutral molecule, in the gas", "Loss of L from AlBr3L as a neutral molecule, in the gas", "Loss of PH3 from Al(PH3)Z3 as a neutral molecule, in the gas"], "method": {"program": "The DFT code, in Gaussian basis sets, with all electrons and scalar relativity (X2C).", "structures": "Shapes, conformers and spins were searched with the learned potential OrbMol-v2. The lowest few of each spin were then relaxed in PBE0-D3(BJ), which also gave the harmonic vibrations. That used x2c-TZVPPall on C and H, and the energies' basis on other atoms.", "energies": "Single points on those structures, each with a search for lower electronic states, in x2c-TZVPPall (quadruple zeta from K on) with added diffuse functions, and with no counterpoise correction. Open shells are unrestricted, and so is a singlet where that lowers it. Each species has the spin that is lowest in ωB97M-V, which is the main method. ωB97M(2) is a double hybrid.", "CCSD(T)": "On restricted Hartree–Fock orbitals, in x2c-TZVPPall, plus MP2's change on going to x2c-QZVPPall with added diffuse functions. Hf to Hg instead have cc-pwCVTZ-PP and cc-pwCVQZ-PP, with core potentials. The valence is correlated, with any shells just under it, and the rest is frozen. It isn't extrapolated to a complete basis.", "thermal_terms": "An ideal gas at 1 bar, of rigid rotors with PBE0-D3(BJ)'s unscaled harmonic vibrations. The entropy of modes under about 100 cm⁻¹ is damped by Grimme's formula. Only one conformer counts, so entropies and free energies of floppy molecules are rough. All the methods share these terms, and the spin–orbit shift.", "charges_and_bond_orders": "Intrinsic charges and spin populations come from the DFT code's own form of intrinsic atomic orbitals, and bond orders are Wiberg–Mayer indices in similar orbitals.", "spin_orbit_coupling": "Only degenerate radicals' first-order lowering is counted, from their PBE0 orbitals, or for a free atom from the DFT code's built-in PBE atom."}, "check_against_measurements": "On 25 measured binding enthalpies of neutral ligands (mostly CO on transition metals, and amines and ethers on group 13), ωB97M-V is off by a mean of 13 kJ/mol (12%), and misses the marks that were set beforehand. Its changes between like molecules are 52% off, and 23 of the 27 clear ones have the right sign. The other methods' mean errors are PBE0-D3(BJ) 14% (a miss), r²SCAN-D4 17% (a miss), ωB97M(2) 27% (a miss), CCSD(T) 9.9% on 18. CCSD(T)'s leaves out 2 cases with a free Cu atom or opposed spins, withheld by a rule made after this check showed that such values can be far off.", "check_of_the_search": "Of 139 random reactions that were searched again, with 2.5 times the effort and other random starts, 0 of 263 species and 2 of 32 saddles came out over 4 kJ/mol lower. The largest fall in a barrier was 41 kJ/mol (13%). The reaction enthalpies moved by a mean of 0.1 kJ/mol (0.04%). That leaves out 1 whose repeat hadn't ended.", "products_less_reactants": {"enthalpy_at_298_K_kJ_per_mol": {"ωB97M-V": 71.8, "PBE0-D3(BJ)": 84.6, "r²SCAN-D4": 78.2, "ωB97M(2)": 73.8, "CCSD(T)": 74.0}, "agreement": "The 5 values agree on its sign. They span 13 kJ/mol, or 18% of ωB97M-V's.", "its_parts_kJ_per_mol": {"ωB97M-V electronic energy": 79.5, "spin–orbit shift": 0.0, "PBE0-D3(BJ) zero-point energy": -8.4, "heating to 298 K": 0.7}, "PBE0-D3(BJ)_entropy_at_298_K_J_per_mol_K": 140, "ωB97M-V_Gibbs_energy_at_1_bar_kJ_per_mol": {"298 K": 30, "500 K": 0, "700 K": -30}, "D3(BJ)_dispersion's_part_of_PBE0's_value_kJ_per_mol": 13.5}, "the_broken_bond_in_PBE0-D3(BJ)": {"ligand": "PH3", "distances_Å": {"Al–P": 2.465}, "bond_order": 0.54, "relaxed_force_constant_N_per_m": 80, "ligand's_intrinsic_charge_e": 0.34, "ligand's_Bader_charge_e": 0.04, "electronic_energy_to_part_the_unrelaxed_fragments_kJ_per_mol": 122, "their_relaxation_afterwards_kJ_per_mol": {"the rest": -21, "the ligand": -10}}, "ceilings_on_the_rate": {"method": "A rough ceiling, as no path was searched: the equilibrium constant, times the rate at which the two products would rejoin if every collision of hard spheres 5 Å across did so, and at most kT/h. A barrier to rejoining, a change of spin or the need to line up makes the real rate lower, perhaps by powers of ten. It's the forward rate alone, in the high-pressure limit, so a small molecule at a reactor's pressure can be far slower, and a surface far faster. The rates aren't checked against measurements, and an error of 10 kJ/mol changes one 8-fold at 300 °C. The methods share their entropies, whose error can be tenfold too, and isn't in the spread.", "200 °C": {"log10_of_the_rate_per_s": {"ωB97M-V": 9.4, "PBE0-D3(BJ)": 8.0, "r²SCAN-D4": 8.7, "ωB97M(2)": 9.2, "CCSD(T)": 9.2}, "spread_across_methods_in_powers_of_ten": 1.4, "in_ωB97M-V": {"set_by": "the products' parting", "ΔH_kJ_per_mol": 69, "log10_of_the_prefactor_of_exp(−ΔH/RT)_per_s": 17.1}}, "300 °C": {"log10_of_the_rate_per_s": {"ωB97M-V": 10.8, "PBE0-D3(BJ)": 9.6, "r²SCAN-D4": 10.2, "ωB97M(2)": 10.6, "CCSD(T)": 10.6}, "spread_across_methods_in_powers_of_ten": 1.2, "in_ωB97M-V": {"set_by": "the products' parting", "ΔH_kJ_per_mol": 68, "log10_of_the_prefactor_of_exp(−ΔH/RT)_per_s": 17.0}}, "400 °C": {"log10_of_the_rate_per_s": {"ωB97M-V": 11.8, "PBE0-D3(BJ)": 10.8, "r²SCAN-D4": 11.3, "ωB97M(2)": 11.6, "CCSD(T)": 11.6}, "spread_across_methods_in_powers_of_ten": 1.0, "in_ωB97M-V": {"set_by": "the products' parting", "ΔH_kJ_per_mol": 66, "log10_of_the_prefactor_of_exp(−ΔH/RT)_per_s": 16.9}}}, "species": [{"species": "AlBr3(PH3)", "name": "tribromo(phosphine)aluminium", "formula": "H3AlBr3P", "spin": "singlet", "starts_relaxed": {"by the learned potential": 32, "by DFT, until clearly higher": 3}, "in_PBE0-D3(BJ)": {"bonds_to_the_centre": [{"ligand": "Br", "count": 3, "distances_Å": {"Al–Br": 2.266}, "bond_order": 0.9, "relaxed_force_constant_N_per_m": 189, "ligand's_intrinsic_charge_e": -0.34}, {"ligand": "PH3", "count": 1, "distances_Å": {"Al–P": 2.465}, "bond_order": 0.54, "relaxed_force_constant_N_per_m": 80, "ligand's_intrinsic_charge_e": 0.34}], "angles_degrees": {"Br–Al–Br": [117], "Br–Al–P": [100]}, "centre's_charge_e": {"intrinsic": 0.67, "Bader": 2.33}, "dipole_moment_D": 5.34, "highest_filled_level_eV": -7.99, "orbital_gap_eV": 7.01, "zero_point_energy_kJ_per_mol": 80.8, "entropy_at_298_K_J_per_mol_K": 415, "strongest_harmonic_infrared_bands_[cm⁻¹,km/mol]": [[125, 14], [326, 54], [399, 24], [480, 211], [978, 56]], "atoms_Å": "Al 0.000 0.000 0.000; Br 1.583 0.613 -1.501; Br -0.764 -2.129 -0.116; Br 0.085 0.960 2.050; P -1.944 1.189 -0.938; H -2.332 0.861 -2.249; H -3.171 1.054 -0.262; H -1.854 2.589 -1.036"}}, {"species": "AlBr3", "name": "aluminium tribromide", "formula": "AlBr3", "spin": "singlet", "starts_relaxed": {"by the learned potential": 16, "by DFT, until clearly higher": 3}, "in_PBE0-D3(BJ)": {"bonds_to_the_centre": [{"ligand": "Br", "count": 3, "distances_Å": {"Al–Br": 2.225}, "bond_order": 1.03, "relaxed_force_constant_N_per_m": 229, "ligand's_intrinsic_charge_e": -0.27}], "angles_degrees": {"Br–Al–Br": [120]}, "centre's_charge_e": {"intrinsic": 0.82, "Bader": 2.31}, "dipole_moment_D": 0.0, "highest_filled_level_eV": -8.61, "orbital_gap_eV": 6.89, "zero_point_energy_kJ_per_mol": 9.5, "entropy_at_298_K_J_per_mol_K": 345, "strongest_harmonic_infrared_bands_[cm⁻¹,km/mol]": [[170, 15], [507, 283]], "atoms_Å": "Al 0.000 0.000 0.000; Br 0.593 -1.362 -1.656; Br -0.031 2.201 -0.326; Br -0.561 -0.838 1.983"}}, {"species": "PH3", "name": "phosphine", "formula": "H3P", "smiles": "P", "spin": "singlet"}], "run_times": ["search over shapes, conformers and spins, with the learned potential OrbMol-v2, 3 runs (4 to 8 atoms): 8 to 36 s each on 4 vCPUs (AMD EPYC, Intel Xeon).", "PBE0-D3(BJ) relaxations and vibrations, in the DFT code, 3 runs (4 to 8 atoms): 8 to 639 s each on 4 vCPUs (AMD EPYC).", "single points in four functionals, with PBE0's charges and bond orders, in the DFT code, 3 runs (4 to 8 atoms): 8 to 104 s each on 4 vCPUs (AMD EPYC).", "CCSD(T) in a triple-zeta basis, and MP2 in a quadruple-zeta one, in the DFT code (8 atoms): 67 s on 16 vCPUs (AMD EPYC).", "CCSD(T) in a triple-zeta basis, and MP2 in a quadruple-zeta one, in the DFT code (4 atoms): 26 s on 8 vCPUs (AMD EPYC).", "CCSD(T) in a triple-zeta basis, and MP2 in a quadruple-zeta one, in the DFT code (4 atoms): 4 s on 4 vCPUs (AMD EPYC).", "PBE0-D3(BJ) single points of the two unrelaxed fragments, in the DFT code (4 atoms): 12 s on 4 vCPUs (AMD EPYC)."]}